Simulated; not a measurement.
{"material": "amorphous Al₀.₆Sc₀.₄O₁.₂₉N₀.₁₄ on GaN", "family": "amorphous insulators on GaN and silicon carbide", "design": {"channel": "GaN", "host": "Al", "guest": "Sc", "share": 0.4, "nitrogen": 0.1}, "what": "one cell of amorphous Al₀.₆Sc₀.₄O₁.₂₉N₀.₁₄", "formula": "Al29Sc20N7O63", "method": "Quenched from the melt with the learned potential PET-MAD, which also gave the vibrations, and relaxed with its cell in r²SCAN (our DFT code). The gap with vibrations is from one snapshot, so its difference from the gap at rest is noisy. A gap is at Γ. It passes over one filled level for every 20 anions, and up to as many empty ones that are spread over fewer than ten atoms. Our DFT code is version 0.2.0, and VASP is version 6.6.1, in our patched build r10. PET-MAD gives forces in two ways, as the gradient of its energy and by a quicker direct prediction, which needn't agree with it. This cell was quenched with the gradient, and the glasses in the method's own check against measurements with the direct forces. The optical permittivity is from r²SCAN in VASP.", "check_against_measurements": {"summary": "Barriers for holes were compared with 18 photoemission values from three groups, mostly of simple oxides on GaN. A change of insulator within one group's values was 0.63 eV off, against 1.03 eV for predicting no change, but among the metal oxides alone it was hardly better than predicting no change. Barriers for electrons failed the same check (1.6 eV off, no better than no change), and oxynitrides, the interface's own dipole and the other properties are unchecked.", "properties": {"barrier for holes": {"bar": "missed, with an error in a change of 0.63 eV, where 0.5 was allowed and predicting no change gives 1.03", "least_change_taken_as_resolved": "0.65 eV"}}, "failed": {"barrier for electrons": "an error in a change of 1.63 eV, against a bar of 0.50 and 1.60 for predicting no change"}}, "known_limit": "Against 12 measured cases on GaN and SiC, ten of this method's conduction edges were within about 0.8 eV, as often high as low. MgO's was about 3 eV too low, and that of an oxide of Al and Ti 1.5 eV too high. So a change in the barrier for electrons between insulators was no better than predicting none.", "caveats": ["By our own rule, a cell is partly crystallised if its cations' strongest Bragg peak is over half a perfect crystal's. Glassy ones have 0.15 to 0.4 of it, and some lie between.", "The hybrid's gaps of these glasses can miss those of real films by about 2 eV either way. Silica's is 9.9 eV against a measured 8.9 (Afanas'ev and Stesmans, 2000), and MgO's barriers on GaN are 2.3 eV for holes and 0.1 for electrons, against a measured 1.2 and 2.8 (Supardan and colleagues, 2019)."], "quench_ps": 13.8, "partly_crystallised": false, "density_g_cm3": 3.251, "optical_permittivity_zz": 3.466, "gap_ev": {"r2scan": 4.036, "hse06": 5.012, "dielectric_dependent_pbe0": 6.105, "dielectric_dependent_pbe0_with_vibrations": 5.673}, "cations": {"Al": {"anions_around": 4.241, "median_bond_angstrom": 1.8}, "Sc": {"anions_around": 5.6, "median_bond_angstrom": 2.119}}, "largest_force_left_ev_angstrom": 0.038, "structure_from_learned_potential": {"lattice_angstrom": [[11.302, 0.0, 0.0], [0.0, 11.302, 0.0], [0.0, 0.0, 11.302]], "sites_fractional": [["O", 0.3735, 0.2029, 0.8397], ["Al", 0.9551, 0.859, 0.8504], ["O", 0.4109, 0.2651, 0.2984], ["O", 0.2468, 0.6338, 0.4325], ["Al", 0.0936, 0.0632, 0.9656], ["O", 0.1114, 0.1604, 0.4711], ["Al", 0.394, 0.3205, 0.9491], ["Sc", 0.8465, 0.3904, 0.6324], ["O", 0.3522, 0.7564, 0.2635], ["Al", 0.3621, 0.8417, 0.1348], ["O", 0.1208, 0.6173, 0.6256], ["O", 0.4324, 0.4246, 0.8265], ["N", 0.4988, 0.6933, 0.4317], ["Sc", 0.8054, 0.3121, 0.9282], ["O", 0.5108, 0.8167, 0.1043], ["O", 0.1022, 0.3484, 0.1828], ["O", 0.2143, 0.1523, 0.2799], ["O", 0.71, 0.3599, 0.7493], ["Al", 0.265, 0.1255, 0.4429], ["Al", 0.5081, 0.0517, 0.5089], ["O", 0.1219, 0.22, 0.9556], ["O", 0.3775, 0.8176, 0.8145], ["O", 0.9788, 0.014, 0.8721], ["O", 0.5951, 0.6806, 0.6522], ["O", 0.1834, 0.3985, 0.751], ["Al", 0.8321, 0.3171, 0.3395], ["Sc", 0.6209, 0.0543, 0.0134], ["O", 0.7426, 0.8201, 0.5344], ["Al", 0.3825, 0.1368, 0.2035], ["Al", 0.0926, 0.2944, 0.8213], ["O", 0.8489, 0.8378, 0.7376], ["Al", 0.0949, 0.2588, 0.321], ["O", 0.6825, 0.1796, 0.909], ["Al", 0.7603, 0.1273, 0.4963], ["Sc", 0.842, 0.624, 0.9644], ["O", 0.829, 0.9928, 0.4381], ["O", 0.9277, 0.6034, 0.7993], ["Al", 0.2376, 0.7961, 0.8872], ["O", 0.2638, 0.416, 0.9877], ["Sc", 0.0062, 0.0233, 0.4277], ["O", 0.2201, 0.6186, 0.8523], ["O", 0.1171, 0.1822, 0.7142], ["O", 0.5961, 0.5458, 0.2206], ["Sc", 0.5947, 0.718, 0.2438], ["O", 0.1825, 0.3744, 0.4014], ["Sc", 0.3064, 0.8556, 0.4062], ["O", 0.8932, 0.2334, 0.0472], ["Al", 0.1964, 0.3018, 0.0695], ["N", 0.3186, 0.2488, 0.5441], ["Al", 0.3861, 0.8893, 0.6771], ["Al", 0.7867, 0.8392, 0.3754], ["O", 0.9191, 0.7925, 0.9849], ["O", 0.7419, 0.6918, 0.1133], ["O", 0.5204, 0.9129, 0.5928], ["N", 0.8995, 0.467, 0.3231], ["Al", 0.3761, 0.1822, 0.6797], ["Al", 0.3432, 0.3459, 0.4144], ["O", 0.6585, 0.8864, 0.295], ["O", 0.9695, 0.6788, 0.4416], ["O", 0.4338, 0.4689, 0.4184], ["O", 0.9853, 0.9783, 0.5999], ["O", 0.2191, 0.9788, 0.9251], ["Al", 0.2606, 0.6636, 0.5838], ["Sc", 0.5786, 0.5024, 0.9112], ["O", 0.1017, 0.5965, 0.2561], ["N", 0.1358, 0.9148, 0.3443], ["O", 0.693, 0.9019, 0.9733], ["Sc", 0.8059, 0.8547, 0.1039], ["Sc", 0.6566, 0.1921, 0.7382], ["O", 0.3116, 0.9871, 0.1646], ["Al", 0.8414, 0.5875, 0.4238], ["Al", 0.647, 0.0396, 0.2684], ["Al", 0.015, 0.4828, 0.2008], ["N", 0.9424, 0.1922, 0.3082], ["O", 0.5134, 0.3723, 0.0357], ["O", 0.9329, 0.5261, 0.0806], ["Sc", 0.5146, 0.5558, 0.554], ["O", 0.5221, 0.1555, 0.6286], ["O", 0.3293, 0.2169, 0.074], ["Al", 0.1673, 0.0109, 0.2193], ["Sc", 0.3199, 0.5831, 0.0492], ["O", 0.4687, 0.6258, 0.967], ["Al", 0.8307, 0.9319, 0.6102], ["Sc", 0.7617, 0.5041, 0.1765], ["O", 0.4815, 0.9915, 0.9283], ["O", 0.6277, 0.0978, 0.4155], ["O", 0.007, 0.4109, 0.5581], ["Sc", 0.0855, 0.5372, 0.4488], ["O", 0.0943, 0.7944, 0.8153], ["N", 0.3789, 0.0192, 0.4209], ["O", 0.7911, 0.2804, 0.4901], ["O", 0.2911, 0.8139, 0.5834], ["O", 0.937, 0.2995, 0.7922], ["O", 0.5337, 0.0913, 0.1758], ["O", 0.3372, 0.0313, 0.7112], ["O", 0.77, 0.0485, 0.1638], ["Al", 0.3015, 0.4985, 0.7817], ["Al", 0.5869, 0.7826, 0.5346], ["Al", 0.3759, 0.6093, 0.3394], ["Sc", 0.9583, 0.1064, 0.7206], ["O", 0.9015, 0.8484, 0.265], ["O", 0.746, 0.6836, 0.3519], ["O", 0.7039, 0.3397, 0.248], ["O", 0.36, 0.5646, 0.6491], ["N", 0.7793, 0.0871, 0.6528], ["O", 0.2667, 0.7638, 0.0378], ["O", 0.0498, 0.0459, 0.1175], ["Al", 0.0778, 0.6405, 0.7717], ["Al", 0.3502, 0.0455, 0.8713], ["O", 0.7854, 0.5456, 0.5661], ["O", 0.7359, 0.4629, 0.9946], ["Al", 0.9061, 0.1345, 0.1607], ["Sc", 0.52, 0.3908, 0.2132], ["Sc", 0.5478, 0.7956, 0.9332], ["Sc", 0.1457, 0.305, 0.5857], ["Sc", 0.0457, 0.7565, 0.3018], ["Sc", 0.7689, 0.6761, 0.704], ["O", 0.6876, 0.6553, 0.8622], ["O", 0.3648, 0.5227, 0.2056]]}, "structure_after_r2scan": {"lattice_angstrom": [[11.235, 0.165, 0.12], [0.165, 11.199, -0.129], [0.12, -0.129, 11.322]], "sites_fractional": [["O", 0.3709, 0.2042, 0.8396], ["Al", 0.9512, 0.8604, 0.8512], ["O", 0.4112, 0.2637, 0.2949], ["O", 0.2501, 0.6376, 0.4268], ["Al", 0.0901, 0.0642, 0.9667], ["O", 0.1097, 0.1609, 0.4725], ["Al", 0.3942, 0.3214, 0.9482], ["Sc", 0.8427, 0.3928, 0.6366], ["O", 0.3738, 0.75, 0.2565], ["Al", 0.365, 0.8392, 0.1301], ["O", 0.125, 0.6152, 0.6223], ["O", 0.4324, 0.4231, 0.8258], ["N", 0.4981, 0.6929, 0.4369], ["Sc", 0.805, 0.3093, 0.9361], ["O", 0.5154, 0.8249, 0.0967], ["O", 0.1002, 0.3433, 0.1857], ["O", 0.2156, 0.1501, 0.2815], ["O", 0.7006, 0.371, 0.7563], ["Al", 0.2651, 0.1228, 0.4423], ["Al", 0.5081, 0.051, 0.51], ["O", 0.1206, 0.2206, 0.9542], ["O", 0.3778, 0.8149, 0.8138], ["O", 0.9758, 0.0161, 0.8742], ["O", 0.5927, 0.6838, 0.6561], ["O", 0.1823, 0.3993, 0.7527], ["Al", 0.8299, 0.3207, 0.3422], ["Sc", 0.6196, 0.0532, 0.0094], ["O", 0.7445, 0.8174, 0.5339], ["Al", 0.3804, 0.1367, 0.1993], ["Al", 0.0908, 0.2962, 0.8225], ["O", 0.8474, 0.8428, 0.7369], ["Al", 0.0934, 0.2587, 0.3238], ["O", 0.6848, 0.1792, 0.9083], ["Al", 0.7583, 0.1319, 0.4965], ["Sc", 0.8417, 0.6212, 0.9646], ["O", 0.8289, 0.9901, 0.4416], ["O", 0.9282, 0.6038, 0.795], ["Al", 0.2367, 0.7955, 0.8879], ["O", 0.2612, 0.4164, 0.991], ["Sc", 0.007, 0.0223, 0.4287], ["O", 0.2206, 0.6191, 0.85], ["O", 0.1154, 0.1832, 0.7123], ["O", 0.5851, 0.5521, 0.2203], ["Sc", 0.5863, 0.7266, 0.2391], ["O", 0.1827, 0.3747, 0.4034], ["Sc", 0.3135, 0.8482, 0.4064], ["O", 0.8928, 0.2298, 0.0523], ["Al", 0.1954, 0.3005, 0.0683], ["N", 0.3185, 0.248, 0.543], ["Al", 0.3859, 0.8874, 0.6783], ["Al", 0.7863, 0.8362, 0.3737], ["O", 0.9197, 0.7894, 0.9835], ["O", 0.7383, 0.6938, 0.1123], ["O", 0.5218, 0.9146, 0.5956], ["N", 0.9027, 0.4668, 0.3264], ["Al", 0.3716, 0.1823, 0.6806], ["Al", 0.3452, 0.345, 0.4148], ["O", 0.6578, 0.8882, 0.2966], ["O", 0.9671, 0.6824, 0.4428], ["O", 0.4397, 0.4648, 0.4185], ["O", 0.9871, 0.9759, 0.5989], ["O", 0.2188, 0.9779, 0.9255], ["Al", 0.2646, 0.6622, 0.5797], ["Sc", 0.5821, 0.4981, 0.9072], ["O", 0.1038, 0.5929, 0.2532], ["N", 0.1407, 0.9115, 0.3419], ["O", 0.6978, 0.9003, 0.969], ["Sc", 0.8045, 0.8556, 0.104], ["Sc", 0.6504, 0.2, 0.7418], ["O", 0.3149, 0.986, 0.1615], ["Al", 0.8411, 0.5895, 0.4265], ["Al", 0.6449, 0.042, 0.2682], ["Al", 0.0141, 0.4813, 0.2012], ["N", 0.941, 0.1904, 0.3132], ["O", 0.5153, 0.3689, 0.0315], ["O", 0.9326, 0.5239, 0.0822], ["Sc", 0.5232, 0.554, 0.5535], ["O", 0.5207, 0.1566, 0.6305], ["O", 0.3298, 0.2142, 0.0708], ["Al", 0.1693, 0.0084, 0.218], ["Sc", 0.3204, 0.5807, 0.0544], ["O", 0.4696, 0.625, 0.9697], ["Al", 0.8309, 0.9339, 0.608], ["Sc", 0.759, 0.5148, 0.1833], ["O", 0.485, 0.9935, 0.9192], ["O", 0.6269, 0.1016, 0.4163], ["O", 0.0022, 0.4146, 0.5592], ["Sc", 0.0868, 0.5389, 0.4486], ["O", 0.0935, 0.7954, 0.8143], ["N", 0.3812, 0.013, 0.4227], ["O", 0.7841, 0.287, 0.4922], ["O", 0.2919, 0.8135, 0.5839], ["O", 0.9338, 0.3028, 0.7963], ["O", 0.5339, 0.0913, 0.1741], ["O", 0.3339, 0.0319, 0.7121], ["O", 0.7711, 0.0472, 0.1663], ["Al", 0.3032, 0.4974, 0.7775], ["Al", 0.5886, 0.7815, 0.5366], ["Al", 0.3863, 0.6021, 0.3378], ["Sc", 0.9585, 0.1057, 0.7216], ["O", 0.9019, 0.8444, 0.2628], ["O", 0.7461, 0.6792, 0.3458], ["O", 0.7039, 0.3467, 0.2509], ["O", 0.3629, 0.5599, 0.6446], ["N", 0.78, 0.0955, 0.6526], ["O", 0.2636, 0.7638, 0.0398], ["O", 0.0507, 0.0442, 0.1191], ["Al", 0.0795, 0.6403, 0.7696], ["Al", 0.3488, 0.0468, 0.8715], ["O", 0.7794, 0.5472, 0.5659], ["O", 0.7347, 0.4663, 0.9999], ["Al", 0.9059, 0.1323, 0.165], ["Sc", 0.5201, 0.3894, 0.21], ["Sc", 0.5523, 0.7925, 0.9268], ["Sc", 0.1434, 0.3076, 0.5868], ["Sc", 0.048, 0.7551, 0.3009], ["Sc", 0.769, 0.6803, 0.7053], ["O", 0.6881, 0.6561, 0.8625], ["O", 0.3612, 0.5121, 0.2074]]}, "run_times": ["r²SCAN and HSE06 on the channel's crystal in our DFT code (4 atoms): 11 s on 16 vCPUs (Intel Xeon).", "melt and quench of the insulator on the channel with PET-MAD, 10 runs (298 atoms): 1,165 to 2,798 s each on 16 vCPUs (AMD EPYC).", "r²SCAN relaxation of the stack in our DFT code, 10 runs (388 atoms): 379 to 977 s each on 16 vCPUs (AMD EPYC, Intel Xeon).", "melt, quench and vibrations of the glass with PET-MAD, on its energy's gradient, 6 runs (119 atoms): 4,737 to 4,885 s each on 4 vCPUs (AMD EPYC).", "r²SCAN relaxation of the glass in our DFT code, 6 runs (119 atoms): 87 to 179 s each on 16 vCPUs (AMD EPYC, Intel Xeon).", "levels of the glass in our DFT code, once with HSE06 and twice with dielectric-dependent PBE0, 6 runs (119 atoms): 239 to 469 s each on 16 vCPUs (AMD EPYC)."]}